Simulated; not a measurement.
{"formula": "GdMnO3", "space_group": "Pnma", "property": "sound speeds, the Debye temperature, and rough estimates of the thermal conductivity", "method": {"name": "Christoffel's equation for sound, starting from the crystal as relaxed in vdW-DF-cx", "program": "VASP 6.6.1", "in_general": "The elastic constants, from strained cells in the ground state's own method, give the speeds and the Debye temperature. Cahill's model gives the conductivity of a glass, and Slack's formula a rough one for the crystal, with no scattering calculated and the anharmonicity guessed from Poisson's ratio. In our test on 51 measured crystals, with r²SCAN's elastic constants, Slack's was typically off by a factor of 2.6, either way. The ground state's own program gives the stresses. Our own scripts fit the elastic constants to them, and apply the published formulas.", "caveats": ["The ground state's runs didn't search the filling of the open d or f shell, so a state of lower energy, perhaps with a gap, may have been missed."]}, "values": {"longitudinal_sound_speed_of_a_polycrystal_in_km/s": null, "shear_sound_speed_of_a_polycrystal_in_km/s": null, "Debye_mean_of_the_sound_speeds_in_km/s": null, "highest_sound_speed_in_any_direction_in_km/s": null, "lowest_sound_speed_in_any_direction_in_km/s": null, "acoustic_impedance_of_a_polycrystal_in_MRayl": null, "Debye_temperature_from_the_elastic_constants_in_K": null, "least_lattice_thermal_conductivity_at_300_K_by_Cahill's_model_in_W/(m_K)": null, "lattice_thermal_conductivity_at_300_K_by_Slack's_formula_in_W/(m_K)": null}, "structure": {"cell": {"a": 5.617, "b": 7.573, "c": 5.291}, "sites": [["Gd", "4c", 0.0691, 0.25, 0.4827], ["Mn", "4a", 0, 0, 0], ["O", "4c", 0.4719, 0.25, 0.5982], ["O", "8d", 0.1956, 0.5505, 0.6996]], "relaxed_in": "vdW-DF-cx", "starting_structure": "a measured one from the Crystallography Open Database"}, "notes_on_the_results": {"notes": ["Sound, from the elastic constants by VASP's vdW-DF-cx: not settled, since a strained cell's calculation failed."]}, "run_times": {"this_calculation": ["The learned potential PET-OMat, finite-difference Hessian to precondition DFT's relaxation, 2 runs (20 atoms): 9 s each on 4 vCPUs (AMD EPYC).", "VASP, vdW-DF-cx relaxation in a fixed cell for the elastic constants, unfinished (20 atoms, 880 k-points, spin-polarised): 5.0 h on 32 vCPUs (AMD EPYC).", "Together these used 160 vCPU-hours."]}}